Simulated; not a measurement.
{"formula": "NaBa2OsO6", "space_group": "Fm-3m", "property": "surface energy and work function", "of": {"face": "(1 1 1)", "termination": "half a plane of Na, with Ba at 1.19 Å beneath it as cut"}, "method": {"name": "r²SCAN on a slab", "program": "dft", "known_error": "In our r²SCAN tests on four faces of Fe and Ni, work functions were 0.25 to 1.0 eV too low, and Fe's mean surface energy matched measurement; other magnets' are untested."}, "notes": ["The slab was started in the crystal's magnetic order, and no other was tried at the face.", "The surface stress is rough: in our test on one face of a metal, it went from 0.8 to 1.9 N/m with the mesh and the thickness.", "The moments are sizes, for each element's outermost atoms, however deep those lie. Each is within a sphere whose radius is about 0.4 of its atom's shortest bond, so a change in that bond at the face changes the value by that alone.", "The cut leaves half of one plane on each side, and a face that ends in a whole plane can have very different values.", "The cut breaks 20.2 Ba–O (2.93 Å) and 10.1 Na–O (2.26 Å) bonds per nm², for the two new faces together.", "The slab is bare and stoichiometric. A learned potential (PET-OMat) chose its cut and starting positions, from which r²SCAN relaxed it. A reconstruction may have been missed, and no other thickness was tried.", "The values leave out spin–orbit coupling.", "The remaining notes are on the crystal's structure and ground state.", "Without a U, r²SCAN can turn an insulating oxide or halide with moments into a metal.", "The magnetic orders were compared without spin–orbit coupling, which is strong on Os, and can change which is lowest.", "r²SCAN can give a metal moments that are too large, or that the real one lacks, and can choose the wrong order."], "caution": "The crystal's structure or ground state is in some doubt; see the notes after the results.", "structure": {"cell": {"a": 8.278}, "sites": [["Na", "4a", 0, 0, 0], ["Ba", "8c", 0.25, 0.25, 0.25], ["Os", "4b", 0.5, 0.5, 0.5], ["O", "24e", 0.2728, 0, 0]], "relaxed_in": "r²SCAN", "starting_structure": "a measured one from the Crystallography Open Database", "slab": {"atoms": 60, "thickness_A": 14.3, "surface_cell": {"a": 5.85, "b": 10.14, "gamma": 90.0}}}, "values": {"surface_energy_J_per_m2": 0.74, "work_function_eV": 2.48, "tensile_surface_stress_averaged_over_directions_N_per_m": 0.6, "outer_atoms_move_out_from_slab_middle_A": {"Na": -0.08}, "moment_within_spheres_of_topmost_atoms_μB": {"Os": 0.41}, "their_moment_within_spheres_in_the_crystal_μB": {"Os": 0.44}}, "ground_state": {"method": "r²SCAN", "program": "dft", "energy_above_hull_meV_per_atom": 0, "magnetic_order": "ferromagnetic"}, "notes_on_the_results": {"notes": ["Another cut of this face gives 0.78 J/m², as the mean of its two sides.", "The remaining notes are on the crystal's structure and ground state.", "The Os ions lie on a symmetry axis and, by a rough count from the net moment, may have their d level partly filled. Uniform strains that split it led to no clearly lower state, but no run started from a Jahn–Teller distortion that alternates from ion to ion. So r²SCAN could have missed a gap that needs such a distortion, or an order of the orbitals or charges."]}, "run_times": {"this_property": ["The learned potential PET-OMat, first guess at the structure, which DFT may not use (10 atoms): 10 s on 4 vCPUs (AMD EPYC).", "The learned potential PET-OMat, screening and relaxations of candidate slabs, 3 runs (at most 96 atoms): from 1.7 min (1 face) to 3.3 min (7 faces) on 16 vCPUs, summing to 7.1 min.", "r²SCAN relaxation in a fixed cell, 6 runs (spin-polarised, cell with vacuum): from 48 s (30 atoms, 49 k-points, 6 steps) to 2.7 min (60 atoms, 25 k-points, 6 steps) on 16 vCPUs (AMD EPYC), summing to 11 min.", "r²SCAN single point, 11 runs (spin-polarised): from 30 s (10 atoms, 1,400 k-points) to 3.2 min (60 atoms, 49 k-points, cell with vacuum) on 16 vCPUs (AMD EPYC), summing to 18 min.", "Together these used 9.6 vCPU-hours.", "These runs were for 6 cuts of its faces together."]}}